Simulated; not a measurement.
{"formula": "SmCuS2", "space_group": "P2_1/c", "property": "orbital make-up of the electronic states", "method": {"name": "r²SCAN, with Löwdin's projections of the states", "program": "our DFT code", "known_error": "In our tests on 61 crystals, our DFT code and VASP agreed within 0.05 eV on a centre and 1 point on a share nine times in ten, but another choice of orbitals often changes a share by 10 to 60% of itself, and typically moves a centre by 0.1 eV, or by 0.3 for an early metal's d and 0.7 for a metal's p."}, "notes": ["Our DFT code projects the states on free atoms' orbitals, made orthogonal by Löwdin's method, and our own script averages over energy, so counts and shares are approximate.", "A shell's centre is the mean energy of the middle 80% of its filled states, over all its element's atoms, and its marks are the means around their 10% and 90% points. Its count includes its share of the bonds, so a formally empty shell has one too.", "Energies are from the valence-band top, and states are counted down to −12 eV, or −17 for Sm 5d and S 3p. A shell may have gaps between its marks, so its centre is a mean and needn't be a level. Weight in a distant band can pull a mark far out, and the centre too.", "The shares of the highest filled and the lowest empty state are means over any states that are degenerate with them. Those within 0.3 eV can differ, since a flatter band nearby can outweigh that state.", "The rest of the states lies in shells that aren't named, such as most elements' outer s, or in no orbital, as between the atoms. Most metals' empty p shells aren't projected on, so their neighbours' counts and shares take in part of that weight.", "The d shell of Sm is wide enough to take in part of the neighbours' states, so its weight in the filled states can be too high.", "The remaining notes are on the crystal's structure and ground state.", "Sm is calculated as trivalent, with its 4f electrons held in the core, so their moment and levels are left out. Its PAW file is pslibrary's, regenerated with an added f projector that was set by agreement with VASP.", "Sm's empty 4f level may really lie below the conduction band, and narrow the gap.", "r²SCAN puts Cu's and Ag's filled d levels too high, so such a compound's gap is typically 0.6 to 1.1 eV too narrow, and can close."], "caution": "The crystal's structure or ground state is in some doubt; see the notes after the results.", "structure": {"cell": {"a": 6.456, "b": 7.105, "c": 6.804, "beta": 97.62}, "sites": [["Sm", "4e", 0.1919, 0.0504, 0.3015], ["Cu", "4e", 0.4209, 0.6586, 0.4462], ["S", "4e", 0.0818, 0.726, 0.498], ["S", "4e", 0.4118, 0.1151, 0.7221]], "relaxed_in": "r²SCAN", "starting_structure": "a measured one from the Crystallography Open Database"}, "values": {"filled_shells": {"Sm 5d": {"electrons_per_atom": 1.9, "centre_eV": null, "lower_mark_eV": null, "upper_mark_eV": -1.2}, "Cu 3d": {"electrons_per_atom": 9.7, "centre_eV": -2.09, "lower_mark_eV": -3.9, "upper_mark_eV": -0.9}, "S 3p": {"electrons_per_atom": 4.8, "centre_eV": -3.3, "lower_mark_eV": -5.2, "upper_mark_eV": -0.9}}, "shares_within_0.3_eV_of_the_valence_band_top_percent": {"S 3p": 51, "Cu 3d": 42, "Sm 5d": 4, "the rest": 3}, "shares_within_0.3_eV_of_the_conduction_band_bottom_percent": {"Sm 5d": 59, "S 3p": 9, "Cu 3d": 6, "the rest": 27}, "shares_of_the_highest_filled_state_percent": {"S 3p": 61, "Cu 3d": 35, "Sm 5d": 2, "the rest": 2}, "shares_of_the_lowest_empty_state_percent": {"Sm 5d": 58, "S 3p": 6, "Cu 3d": 5, "the rest": 30}}, "ground_state": {"method": "r²SCAN", "program": "our DFT code", "energy_above_hull_meV_per_atom": 0, "magnetic_order_without_4f_moments": "none"}, "notes_on_the_results": {"notes": ["Part of Sm 5d lies far down, among the s bands, which pull its lower mark down to −11.9 eV, and can pull its centre too, which comes out at −4.07 eV, so neither is given as a value.", "The remaining notes are on the crystal's structure and ground state.", "Learned potentials relaxed some other structures of this formula and put them higher, and DFT didn't calculate them, so one may still be lower."]}, "run_times": {"this_property": ["Our DFT code, r²SCAN single point with density of states (16 atoms, 4×4×4 k-mesh, 648-point k-mesh for the density of states): 48 s on 16 vCPUs (AMD EPYC)."]}}